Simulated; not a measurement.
{"formula": "KLiPbO2", "space_group": "C2/m", "property": "spin–orbit splittings at the band edges", "method": {"name": "r²SCAN with spin–orbit coupling", "program": "dft", "known_error": "In our tests on 11 semiconductors with no atom heavier than tellurium, r²SCAN's split-off energies were typically 5% under the measured ones (in Carrier and Wei, arXiv:cond-mat/0403409), while its gaps are usually too narrow, and its spin splittings have had only one test against measurement (Sakano et al., arXiv:1205.3005)."}, "notes": ["The bands, and so the gap, were made self-consistent with spin–orbit coupling, with no atom moved.", "The crystal has an inversion, which with time reversal keeps every level twofold, so no band's spins are split.", "Coordinates of k are in the reciprocal axes of the conventional cell.", "The remaining notes are on the crystal's structure and ground state.", "The gap in r²SCAN+rVV10 is typically 20 to 30% too narrow, by our tests."], "values": {"r²SCAN_gap_without_the_coupling_eV": 2.7, "r²SCAN_gap_with_the_coupling_eV": 2.67, "valence_top_at": "near k = (1, 0.3, 0)", "conduction_bottom_at": "Γ", "valence_spin_splitting_meV": 0, "valence_spin_splitting_coefficient_α_eV_Å": 0, "conduction_spin_splitting_meV": 0, "conduction_spin_splitting_coefficient_α_eV_Å": 0}, "structure": {"cell": {"a": 13.669, "b": 3.4, "c": 9.639, "beta": 129.32}, "sites": [["K", "4i", -0.0095, 0, 0.1613], ["Li", "4i", 0.2514, 0, 0.9167], ["Pb", "4i", 0.3078, 0, 0.3598], ["O", "4i", 0.3294, 0, 0.8005], ["O", "4i", 0.3373, 0, 0.1664]], "relaxed_in": "r²SCAN+rVV10", "starting_structure": "a calculated one, made by putting other elements into a structure from the Materials Project or the Crystallography Open Database and relaxing it with the learned potential PET-OMat"}, "ground_state": {"method": "r²SCAN+rVV10", "program": "dft", "energy_above_hull_meV_per_atom": 27, "magnetic_order": "none"}, "notes_on_the_results": {"notes": ["Without the coupling, neither edge is a threefold level that lies clear of the other bands, so no split-off energy is given."]}, "run_times": {"this_property": ["r²SCAN single point, 2 runs (10 atoms): 5 s (60 k-points) and 11 s (240 k-points) on 4 vCPUs (AMD EPYC).", "r²SCAN single point with band energies (10 atoms, 60 k-points, bands at 124 k-points): 13 s on 16 vCPUs (Intel Xeon).", "r²SCAN single point with band energies (10 atoms, 60 k-points, bands at 33 k-points): 14 s on 4 vCPUs (Intel Xeon).", "r²SCAN+SOC single point with band energies (10 atoms, 60 k-points, with a search for the band edges over many further k-points): 15 s on 16 vCPUs (AMD EPYC).", "Together these used 9.5 vCPU-minutes."]}}